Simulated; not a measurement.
{"formula": "PtBr2Cl2", "space_group": "Cmmm", "property": "band gap", "method": {"name": "HSE06, without phonons or spin–orbit coupling, but for the values that name the coupling", "program": "dft", "known_error": "We have no test on such crystals, and in our tests on nine compounds of Pd, Pt or Ir without moments, none an oxide, fluoride or chloride, HSE06 missed the measured gap by 0.3 eV on average, either way."}, "notes": ["HSE06's band edges were sought on its k-mesh, at points where the ground state's bands lie at or near their edges, and where its own levels pointed to a narrower gap. So a place that symmetry doesn't fix is usually taken from those bands, and is only rough.", "The change that spin–orbit coupling makes to the gap is from HSE06 made self-consistent with it.", "Coordinates of k are in the reciprocal axes of the conventional cell."], "structure": {"cell": {"a": 7.816, "b": 8.379, "c": 3.69}, "sites": [["Pt", "2a", 0, 0, 0], ["Br", "4j", 0, 0.1998, 0.5], ["Cl", "4g", 0.2978, 0, 0]], "relaxed_in": "r²SCAN+rVV10", "starting_structure": "a calculated one from the Open Quantum Materials Database"}, "values": {"band_gap_eV": 1.58, "gap_type": "indirect", "valence_top_at": "Γ", "conduction_bottom_at": "near k = (0, 0.45, 0.24)", "least_direct_gap_eV": 1.82, "least_direct_gap_at": "near k = (0, 0.49, 0.22)", "band_gap_with_spin_orbit_eV": 1.6, "least_direct_gap_with_spin_orbit_eV": 1.83}, "ground_state": {"method": "r²SCAN+rVV10", "program": "dft", "energy_above_hull_meV_per_atom": 3, "band_gap_eV": 0.68, "band_gap_with_spin_orbit_eV": 0.67, "magnetic_order": "none"}, "notes_on_the_results": {"notes": ["The remaining notes are on the crystal's structure and ground state.", "The crystal's relaxation began in space group P2/m with 5 atoms in the primitive cell, and ended within 0.03 Å of the higher symmetry of space group Cmmm."]}, "run_times": {"this_property": ["HSE06 single point with band energies, 2 runs (5 atoms): 11 s (45 k-points, bands at 3 k-points) and 18 s (128 k-points, bands at 7 k-points) on 16 vCPUs (Intel Xeon).", "HSE06+SOC single point with band energies (5 atoms, 45 k-points, bands at 3 k-points): 46 s on 16 vCPUs (Intel Xeon).", "Together these used 20 vCPU-minutes."]}}